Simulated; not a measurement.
{"formula": "NH4GaF4", "space_group": "I4/mcm", "property": "band gap under pressure", "method": {"name": "r²SCAN+rVV10, from cells of slightly less and more volume with the shape and atoms relaxed, at 0 K", "program": "dft", "known_error": "In our tests of r²SCAN on nine mostly stiff crystals without moments, the gap's dE/d ln V was on average 1.0 eV from the measured one and its dE/dP 7 meV per GPa, though a soft crystal's error per GPa can be many times that."}, "notes": ["Its molecules, chains or layers are only weakly bound to one another, so the modulus, and any slope per GPa, is rough.", "The remaining notes are on the crystal's structure and ground state.", "A real form can lie above another if it is made at high pressure or temperature. DFT can also misrank two forms, as r²SCAN puts rutile above anatase, and hcp Co above bcc.", "The gap in r²SCAN+rVV10 is typically 20 to 30% too narrow, by our tests."], "caution": "Some of these results are doubtful; see the notes after them.", "values": {"gap_slope_with_pressure_meV_per_GPa": null, "gap_slope_with_log_volume_eV": null, "least_direct_gap_slope_with_log_volume_eV": null, "hydrostatic_bulk_modulus_GPa": 54.5}, "structure": {"cell": {"a": 5.218, "c": 12.646}, "sites": [["N", "4b", 0, 0.5, 0.25], ["H", "16l", 0.1123, 0.6123, 0.2026], ["Ga", "4c", 0, 0, 0], ["F", "8f", 0, 0, 0.1452], ["F", "8h", 0.1825, 0.6825, 0]], "relaxed_in": "r²SCAN+rVV10", "starting_structure": "a calculated one from the Materials Project"}, "ground_state": {"method": "r²SCAN+rVV10", "program": "dft", "energy_above_hull_meV_per_atom": 26, "band_gap_eV": 6.39, "magnetic_order": "none"}, "notes_on_the_results": {"notes": ["With 2% less and more volume (steps of 0.02 in ln V), and the shape and atoms relaxed, the pressure changes by +1.16 and −1.02 GPa, which is a bulk modulus of 54.5 GPa. Each 1% of volume changes a by 0.30% and c by 0.41%.", "The r²SCAN+rVV10 gap changes by +50 meV when squeezed and by −63 meV when stretched. Those make no single slope. The squeezed side alone gives a dE/d ln V of −2.48 eV and the stretched side −3.15, and neither counts as a result.", "The least direct gap changes by +50 meV when squeezed and by −63 meV when stretched. Those make no single slope. The squeezed side alone gives a dE/d ln V of −2.48 eV and the stretched side −3.15, and neither counts as a result.", "A small strain leads to a lower energy, so the structure may be unstable, and these results are for it with its symmetry kept.", "The remaining notes are on the crystal's structure and ground state.", "The crystal lies 26 meV per atom above another structure of this formula, one built by analogy with a form of NH₄AlF₄, in space group P4_2/mbc."]}, "run_times": {"this_property": ["r²SCAN+rVV10 relaxation in a fixed cell, 5 runs (20 atoms, 200 k-points): from 8 s (1 step) to 10 s (4 steps) on 16 vCPUs (AMD EPYC), summing to 44 s.", "r²SCAN+rVV10 single point with band energies, 3 runs (20 atoms, 75 k-points, bands at 39 k-points): 6 to 8 s each on 16 vCPUs (AMD EPYC), summing to 21 s.", "Together these used 17 vCPU-minutes."]}}